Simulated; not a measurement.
{"formula": "CaB2C2", "space_group": "I4/mcm", "property": "point defect", "of": {"defect": "interstitial Ca"}, "method": {"name": "r²SCAN supercell at one k-point, searched from several starting structures in PBEsol, corrected for its size, and set against HSE06's band edges", "program": "VASP 6.6.1, with our DFT code for the band edges and the permittivity, and pydefect 0.10.1 for the correction", "known_error": "This sort of defect wasn't checked systematically, but donors' levels deeper than 0.1 eV were 0.4 eV from measured ones on average, and anion vacancies' 0.6 eV; formation energies were 0.5 eV off for Schottky and Frenkel pairs, nearly all in halides, and a like calculation of neutral oxygen vacancies was 0.8 eV off."}, "notes": ["Charges from +2 to 0 were calculated, in a supercell of 80 atoms whose images lie 10.6 Å apart. There, at one mean-value k-point, away from Γ, VASP relaxed six defect structures with PBEsol, and then, with r²SCAN, the best at each charge that the defect held. A relaxation stops, often at its first step in the second functional, once it is predicted to gain under 4 meV more in the first or 8 meV in the second, and that gain is counted. One that runs out of steps may have up to 50 meV left. The size correction (after Kumagai and Oba) uses a static permittivity of 16 to 20 by axis.", "Only its likeliest places were calculated, so a lower one may have been missed. Only the nearest neighbours are listed, so longer bonds may be left out."], "caution": "Some of these results are doubtful; see the notes after them.", "values": {"host_band_gap_eV": 1.0, "stable_charges": [2, 1, 0], "further_charges_may_be_stable": true, "transition_levels": [{"charges": "+2/+1", "above_valence_band_eV": 0.9, "below_conduction_band_eV": 0.1, "kind": "shallow donor"}, {"charges": "+1/0", "above_valence_band_eV": 0.97, "below_conduction_band_eV": 0.03, "kind": "shallow donor"}], "formation_energy_with_fermi_level_at_valence_band_top_eV": {"+2": 1.51, "+1": 2.41, "0": 3.38}, "formation_energy_with_fermi_level_in_mid_gap_eV": 2.51, "growth_for_these_energies": {"favours_the_defect": "most", "chemical_potentials_from_elements_at_0_K_eV": {"Ca": 0.0}, "in_equilibrium_with": ["elemental Ca"]}, "opposite_growth": {"chemical_potentials_from_elements_at_0_K_eV": {"Ca": -1.43}, "in_equilibrium_with": ["solid CaB₆ from the Materials Project", "solid CaB₂C₄ from our own calculations"], "adds_to_formation_energy_eV": 1.43}}, "structure": {"cell": {"a": 5.346, "c": 7.391}, "sites": [["Ca", "4a", 0, 0, 0.25], ["B", "8h", 0.1385, 0.6385, 0], ["C", "8h", 0.3404, 0.8404, 0]], "relaxed_in": "r²SCAN", "starting_structure": "a calculated one from the Materials Project"}, "ground_state": {"method": "r²SCAN", "program": "our DFT code", "energy_above_hull_meV_per_atom": 0, "magnetic_order": "none"}, "notes_on_the_results": {"notes": ["Aligned by the mean electrostatic potential, HSE06's valence-band top lies 0.26 eV below r²SCAN's, and its conduction-band bottom 0.05 eV above r²SCAN's, whose gap is 0.68 eV with the supercell's settings. Unless it is said below, a deep level stays put while those edges move, so its depth changes by that edge's shift.", "The level (+2/+1) is shallow: no deeper state of its electron was found by a search that began in PBEsol, and a hydrogen-like model with a calculated band mass of 0.64 free-electron masses binds it by roughly 0.099 eV. The level (+1/0) is shallow: no deeper state of its electron was found by a search that began in PBEsol, and a hydrogen-like model with a calculated band mass of 0.64 free-electron masses binds it by roughly 0.025 eV.", "At a charge of +2, it has 4 B at 2.38 Å, 4 C at 2.41 Å and 4 Ca at 2.89 Å.", "No run was made at a negative charge, since the search stops where PBEsol shows no level of the defect's own for more electrons, so such a state isn't ruled out.", "The remaining notes are on the crystal's structure and ground state.", "At its size, the gap in r²SCAN is typically 20 to 40% too narrow, by our tests, and can be under half the real one."]}, "run_times": {"this_property": ["Our DFT code, r²SCAN single point (10 atoms, 5×5×5 k-mesh): 6 s on 4 vCPUs (AMD EPYC).", "Our DFT code, HSE06 single point with band energies (10 atoms, 5×5×5 k-mesh, bands at 6 k-points): 40 s on 16 vCPUs (AMD EPYC).", "Our DFT code, r²SCAN single point with band energies (10 atoms, 6×6×6 k-mesh, bands at 4 k-points): 8 s on 4 vCPUs (AMD EPYC).", "Our DFT code, r²SCAN DFPT Γ-point phonons, permittivity and Born charges with their ground state (10 atoms, 192 k-points, 9×9×9 k-mesh for the density and further k-points of its own for the field's response): 22 s on 16 vCPUs (AMD EPYC).", "pydefect, finite-size charge corrections, 5 runs: 2 s each on 4 vCPUs (AMD EPYC), summing to 10 s.", "Its runs, timed or not, include those on the perfect crystal, and any on an element, but not those behind its hull of competing phases."]}}